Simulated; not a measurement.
{"formula": "Ir2HfGa", "space_group": "I4/mmm", "property": "plasma frequency and Fermi velocity", "method": {"name": "r²SCAN", "program": "The DFT code and BoltzTraP2 26.3.1", "known_error": "In our tests on 28 metals, its plasma frequencies missed the measured ones by 13% in the median and were mostly too high, most of all in the magnets Fe and FeSn, at 1.7 and 2.6 times the measured."}, "notes": ["BoltzTraP2 interpolated the bands from 301 irreducible k-points. The sums over the Fermi surface are at 300 K, without spin–orbit coupling. The plasma frequency is Drude's, unscreened. All electrons are taken to have one mean free path λ, which isn't calculated. Correlations that make electrons heavier are left out."], "caution": "Some of these results are doubtful; see the notes after them.", "structure": {"cell": {"a": 4.189, "c": 7.102}, "sites": [["Ir", "4d", 0, 0.5, 0.25], ["Hf", "2a", 0, 0, 0], ["Ga", "2b", 0, 0, 0.5]], "relaxed_in": "r²SCAN", "starting_structure": "a calculated one from the Open Quantum Materials Database"}, "values": {"plasma_frequency_eV": 5.57, "rms_fermi_velocity_1e5_m_per_s": 9.54, "resistivity_times_mean_free_path_1e-16_ohm_m2": 15.3, "lowest_plasma_frequency_eV": 2.38, "highest_plasma_frequency_eV": 9.05, "resistivity_times_mean_free_path_along_best_axis_1e-16_ohm_m2": 5.9, "resistivity_times_mean_free_path_along_worst_axis_1e-16_ohm_m2": 74.4}, "ground_state": {"method": "r²SCAN", "program": "dft", "energy_above_hull_meV_per_atom": 0, "magnetic_order": "none"}, "notes_on_the_results": {"notes": ["The plasma frequency is 2.38 eV in the ab plane and 9.05 along c, with a root mean square of 5.57. On their own k-mesh, these sums have 0.20 states per eV and atom at the Fermi level.", "The resistivity times λ is 74.4 × 10⁻¹⁶ Ω m² in the ab plane and 5.90 along c, with a harmonic mean of 15.3.", "Its free electrons move almost only along one direction. Such a metal often opens a gap by a Peierls distortion, which needs a larger cell or less symmetry than the relaxation allows."]}, "run_times": {"this_property": ["r²SCAN single point with band energies, 3 runs (4 atoms, 800 k-points): from 9 s (bands at 114 k-points) to 13 s (bands at 301 k-points) on 4 vCPUs (AMD EPYC), summing to 34 s.", "BoltzTraP2, band interpolation and Boltzmann transport, 2 runs (4 atoms, 3 bands): 9 s (114 irreducible k-points) and 12 s (301 irreducible k-points) on 4 vCPUs (AMD EPYC).", "Together these used 3.7 vCPU-minutes."]}}